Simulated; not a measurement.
{"formula": "La2ZnPdO6", "space_group": "R-3", "property": "band gap under pressure", "method": {"name": "r²SCAN, from cells of slightly less and more volume with the shape and atoms relaxed, at 0 K", "program": "dft", "known_error": "In our tests of r²SCAN on nine mostly stiff crystals without moments, the gap's dE/d ln V was on average 1.0 eV from the measured one and its dE/dP 7 meV per GPa, though a soft crystal's error per GPa can be many times that."}, "notes": ["The remaining notes are on the crystal's structure and ground state.", "The gap of an oxide of Zn, Cd, In or tetravalent Sn in r²SCAN is often half the real one."], "structure": {"cell": {"a": 5.671, "c": 13.312}, "sites": [["La", "6c", 0, 0, 0.2508], ["Zn", "3a", 0, 0, 0], ["Pd", "3b", 0, 0, 0.5], ["O", "18f", 0.006, 0.4252, 0.2501]], "relaxed_in": "r²SCAN", "starting_structure": "a calculated one from the Alexandria database"}, "values": {"gap_slope_with_pressure_meV_per_GPa": 16.3, "gap_slope_with_log_volume_eV": -2.74, "least_direct_gap_slope_with_log_volume_eV": -2.74, "hydrostatic_bulk_modulus_GPa": 168}, "ground_state": {"method": "r²SCAN", "program": "dft", "energy_above_hull_meV_per_atom": 9, "band_gap_eV": 1.8, "magnetic_order": "none"}, "notes_on_the_results": {"notes": ["With 2% less and more volume (steps of 0.02 in ln V), and the shape and atoms relaxed, the pressure changes by +3.52 and −3.19 GPa, which is a bulk modulus of 168 GPa. Each 1% of volume changes a by 0.30% and c by 0.40%.", "The r²SCAN gap changes by +56 meV when squeezed and by −54 meV when stretched, so dE/d ln V is −2.74 eV and dE/dP is 16.3 meV per GPa.", "The gap stays direct, so the least direct gap has nearly the same slope.", "The remaining notes are on the crystal's structure and ground state.", "The crystal lies 9 meV per atom above another structure of this formula, one from Alexandria in space group P2_1/c."]}, "run_times": {"this_property": ["r²SCAN relaxation in a fixed cell, 5 runs (10 atoms, 7×7×7 k-mesh): from 6 s (2 steps) to 14 s (1 step) on 16 vCPUs, summing to 46 s.", "r²SCAN single point with band energies, 3 runs (10 atoms, bands at 47 k-points): from 6 s (80 k-points) to 6 s (4×4×4 k-mesh) on 4 vCPUs (AMD EPYC), summing to 18 s.", "Together these used 13 vCPU-minutes."]}}